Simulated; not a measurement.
{"formula": "Cs2CdZn3F12", "space_group": "R-3m", "property": "orbital make-up of the electronic states", "method": {"name": "r²SCAN, with Löwdin's projections of the states", "program": "our DFT code", "known_error": "In our tests on 61 crystals, our DFT code and VASP agreed within 0.05 eV on a centre and 1 point on a share nine times in ten, but another choice of orbitals often changes a share by 10 to 60% of itself, and typically moves a centre by 0.1 eV, or by 0.3 for an early metal's d and 0.7 for a metal's p."}, "notes": ["Our DFT code projects the states on free atoms' orbitals, made orthogonal by Löwdin's method, and our own script averages over energy, so counts and shares are approximate.", "A shell's centre is the mean energy of the middle 80% of its filled states, over all its element's atoms, and its marks are the means around their 10% and 90% points. Its count includes its share of the bonds, so a formally empty shell has one too.", "What a shell has below the lowest energy that is counted, as in the 2s bands of N, O and F, is left out, so its count can be short.", "In our tests against measurement (in arXiv:1505.05245 and arXiv:2007.11150), r²SCAN put the d states of Zn and Cd 1.6 to 3.2 eV too high.", "Energies are from the Fermi level, and states are counted down to −12 eV, or −17 for Cs 5p, Cd 4d and Zn 3d. A shell may have gaps between its marks, so its centre is a mean and needn't be a level. Weight in a distant band can pull a mark far out, and the centre too.", "Densities of states are of both spins, and are converged to about 5%, except beside narrow peaks and in dips. Those at the Fermi level are averaged over about 0.1 eV, so beside a steep edge they take in its tail.", "The empty d shell of Cs isn't projected on, though those of Ca, Sr and Ba are. So the other atoms' figures take in part of that weight, and can read up to about a fifth higher than they would beside one of those three.", "The rest of the states lies in shells that aren't named, such as most elements' outer s, or in no orbital, as between the atoms. Most metals' empty p shells aren't projected on, so their neighbours' counts and shares take in part of that weight.", "These states are calculated without spin–orbit coupling, which would split Cs 5p.", "The remaining notes are on the crystal's structure and ground state.", "Without a U, r²SCAN can turn an insulating oxide or halide with moments into a metal.", "r²SCAN can give a metal moments that are too large, or that the real one lacks, and can choose the wrong order."], "values": {"filled_shells": {"Cs 5p": {"electrons_per_atom": 6.0, "centre_eV": -5.1, "lower_mark_eV": -5.5, "upper_mark_eV": -4.3}, "Cd 4d": {"electrons_per_atom": 9.9, "centre_eV": -5.24, "lower_mark_eV": -6.0, "upper_mark_eV": -2.6}, "Zn 3d": {"electrons_per_atom": 9.7, "centre_eV": -4.13, "lower_mark_eV": -5.5, "upper_mark_eV": -1.4}, "F 2p": {"electrons_per_atom": 5.7, "centre_eV": -2.23, "lower_mark_eV": -5.0, "upper_mark_eV": -0.9}}, "states_at_the_fermi_level_per_eV_per_atom": 0.23, "mean_states_per_eV_per_atom_in_ranges_from_the_fermi_level": {"−1.5 to 0 eV": 0.9, "−0.3 to 0 eV": 0.32, "0 to 0.3 eV": 0.23, "0 to 1.5 eV": 0.074}, "shares_at_the_fermi_level_percent": {"F 2p": 67, "Zn 3d": 29, "Cd 4d": 2, "the rest": 2}, "states_at_the_fermi_level_per_eV_per_atom_of_its_element": {"Cd 4d": 0.097, "Zn 3d": 0.41, "F 2p": 0.24}}, "structure": {"cell": {"a": 7.411, "c": 18.218}, "sites": [["Cs", "6c", 0, 0, 0.3842], ["Cd", "3a", 0, 0, 0], ["Zn", "9d", 0.5, 0, 0.5], ["F", "18h", 0.1287, 0.8713, 0.1778], ["F", "18h", 0.147, 0.853, 0.9386]], "relaxed_in": "r²SCAN", "starting_structure": "a calculated one from the Alexandria database"}, "ground_state": {"method": "r²SCAN", "program": "our DFT code", "energy_above_hull_meV_per_atom": 10, "magnetic_order": "ferromagnetic"}, "notes_on_the_results": {"notes": ["Within 1.5 eV of the Fermi level the density of states, per eV and atom and averaged over about 0.1 eV, is highest (2.04) at the lower end of that range. Within 1.5 eV of the Fermi level it is lowest (0.000) at the upper end of that range.", "The remaining notes are on the crystal's structure and ground state.", "The ground state's Fermi level lies about 0.6 eV below a gap of about 5.0 eV, with 2 holes between them for every 18 atoms."]}, "run_times": {"this_property": ["Our DFT code, r²SCAN single point with density of states (18 atoms, 6×6×6 k-mesh, 11×11×11 k-mesh for the density of states, spin-polarised): 1.7 min on 16 vCPUs (Intel Xeon)."]}}